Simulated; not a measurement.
{"formula": "La2Pd3SnGe4", "space_group": "P-4m2", "property": "plasma frequency and Fermi velocity", "method": {"name": "r²SCAN", "program": "The DFT code and BoltzTraP2 26.3.1", "known_error": "In our tests on 28 metals, its plasma frequencies missed the measured ones by 13% in the median and were mostly too high, most of all in the magnets Fe and FeSn, at 1.7 and 2.6 times the measured."}, "notes": ["BoltzTraP2 interpolated the bands from 252 irreducible k-points. The sums over the Fermi surface are at 300 K, without spin–orbit coupling. The plasma frequency is Drude's, unscreened. All electrons are taken to have one mean free path λ, which isn't calculated. Correlations that make electrons heavier are left out."], "values": {"plasma_frequency_eV": 3.89, "rms_fermi_velocity_1e5_m_per_s": 6.35, "resistivity_times_mean_free_path_1e-16_ohm_m2": 22.5, "lowest_plasma_frequency_eV": 1.71, "highest_plasma_frequency_eV": 4.6, "resistivity_times_mean_free_path_along_best_axis_1e-16_ohm_m2": 16.5, "resistivity_times_mean_free_path_along_worst_axis_1e-16_ohm_m2": 84.6}, "structure": {"cell": {"a": 4.385, "c": 10.661}, "sites": [["La", "2g", 0, 0.5, 0.2664], ["Pd", "1a", 0, 0, 0], ["Pd", "2g", 0, 0.5, 0.6183], ["Sn", "1b", 0.5, 0.5, 0], ["Ge", "1c", 0.5, 0.5, 0.5], ["Ge", "1d", 0, 0, 0.5], ["Ge", "2g", 0, 0.5, 0.8479]], "relaxed_in": "r²SCAN", "starting_structure": "a calculated one from the Alexandria database"}, "ground_state": {"method": "r²SCAN", "program": "dft", "energy_above_hull_meV_per_atom": 50, "magnetic_order": "none"}, "notes_on_the_results": {"notes": ["The plasma frequency is 4.60 eV in the ab plane and 1.71 along c, with a root mean square of 3.89. On their own k-mesh, these sums have 0.29 states per eV and atom at the Fermi level.", "The resistivity times λ is 16.5 × 10⁻¹⁶ Ω m² in the ab plane and 84.6 along c, with a harmonic mean of 22.5."]}, "run_times": {"this_property": ["r²SCAN single point with band energies (10 atoms, 256 k-points, bands at 50 k-points): 28 s on 4 vCPUs (AMD EPYC).", "r²SCAN single point with band energies, 4 runs (10 atoms, 256 k-points): from 16 s (bands at 105 k-points) to 41 s (bands at 320 k-points) on 16 vCPUs (AMD EPYC), summing to 1.9 min.", "BoltzTraP2, band interpolation and Boltzmann transport, 3 runs (10 atoms, 4 bands): from 3 s (50 irreducible k-points) to 4 s (252 irreducible k-points) on 4 vCPUs (AMD EPYC), summing to 10 s.", "Together these used 33 vCPU-minutes."]}}